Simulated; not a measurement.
{"material": "amorphous Al₀.₈Er₀.₂O₁.₅ on 4H-SiC", "family": "amorphous insulators on GaN and silicon carbide", "design": {"channel": "4H-SiC", "host": "Al", "guest": "Er", "share": 0.2, "nitrogen": 0}, "what": "one periodic stack of amorphous Al₀.₈Er₀.₂O₁.₅ and 4H-SiC(0001), with two interfaces", "formula": "Al35Er9C120H24O78Si120", "method": "Quenched from the melt with the learned potential PET-MAD, and partly relaxed in r²SCAN (our DFT code) with the channel's inner planes held. The barriers use this stack's line-up, HSE06 edges for the channel, and dielectric-dependent PBE0 edges for the vibrating glass. The channel is two mirrored halves, whose backs are capped with hydrogen and face each other across a gap.", "check_against_measurements": {"summary": "Barriers for holes were compared with 18 photoemission values from three groups, mostly of simple oxides on GaN. A change of insulator within one group's values was 0.63 eV off, against 1.03 eV for predicting no change, but among the metal oxides alone it was hardly better than predicting no change. Barriers for electrons failed the same check (1.6 eV off, no better than no change), and oxynitrides, the interface's own dipole and the other properties are unchecked.", "properties": {"barrier for holes": {"bar": "missed, with an error in a change of 0.63 eV, where 0.5 was allowed and predicting no change gives 1.03", "least_change_taken_as_resolved": "0.65 eV"}}, "failed": {"barrier for electrons": "an error in a change of 1.63 eV, against a bar of 0.50 and 1.60 for predicting no change"}}, "known_limit": "Against 12 measured cases on GaN and SiC, ten of this method's conduction edges were within about 0.8 eV, as often high as low. MgO's was about 3 eV too low, and that of an oxide of Al and Ti 1.5 eV too high. So a change in the barrier for electrons between insulators was no better than predicting none. Where our DFT code holds a lanthanide's 4f shell in the core, it uses pslibrary's PAW files with an added f projector. That projector was set by agreement with VASP, so a repeat in VASP isn't wholly independent.", "caveats": ["The learned potential treated Er as Y. DFT has Er with its 4f shell in the core, so the edges leave out any 4f levels.", "By our own rule, a cell is partly crystallised if its cations' strongest Bragg peak is over half a perfect crystal's. Glassy ones have 0.15 to 0.4 of it, and some lie between.", "The hybrid's gaps of these glasses can miss those of real films by about 2 eV either way. Silica's is 9.9 eV against a measured 8.9 (Afanas'ev and Stesmans, 2000), and MgO's barriers on GaN are 2.3 eV for holes and 0.1 for electrons, against a measured 1.2 and 2.8 (Supardan and colleagues, 2019)."], "against_photoemission": "This very pair wasn't compared. In the check's Al₂O₃ on 4H-SiC, the insulator's conduction edge over the channel's valence edge is 0.82 eV below one group's measured value, and the barrier for holes is 0.71 eV above one group's measured value. This design may miss by another amount.", "quench_ps": 14.1, "partly_crystallised": false, "strongest_bragg_peak_of_the_cations": 0.19, "barriers_ev": {"electrons": 0.661, "holes": 3.028}, "r2scan_gap_at_one_k_point_ev": 2.418, "largest_force_left_ev_angstrom": 0.069, "structure_from_learned_potential": {"lattice_angstrom": [[9.228, 5.328, 0.0], [-9.228, 5.328, 0.0], [0.0, 0.0, 44.367]], "sites_fractional": [["Si", 0.0009, 0.5029, 0.617], ["Si", 0.1668, 0.8329, 0.6189], ["Si", 0.9996, 0.0025, 0.6176], ["Si", 0.1701, 0.3341, 0.6177], ["Si", 0.3298, 0.664, 0.6162], ["Si", 0.3409, 0.1723, 0.6183], ["Si", 0.5012, 0.5029, 0.6165], ["Si", 0.6678, 0.8342, 0.6177], ["Si", 0.5003, 0.9951, 0.6187], ["Si", 0.6668, 0.3373, 0.6175], ["Si", 0.8342, 0.6663, 0.6174], ["Si", 0.833, 0.1674, 0.6164], ["C", 0.1662, 0.669, 0.6029], ["C", 0.3346, 0.0005, 0.6052], ["C", 0.1696, 0.1674, 0.6043], ["C", 0.3331, 0.4996, 0.6028], ["C", 0.4995, 0.8315, 0.6034], ["C", 0.502, 0.3363, 0.6028], ["C", 0.6691, 0.6686, 0.6035], ["C", 0.8339, 0.0008, 0.603], ["C", 0.6638, 0.1665, 0.6044], ["C", 0.8338, 0.5001, 0.6029], ["C", 0.0013, 0.8353, 0.6045], ["C", 0.003, 0.3354, 0.604], ["Si", 0.1664, 0.6674, 0.5607], ["Si", 0.3335, 0.9999, 0.5616], ["Si", 0.1673, 0.1669, 0.5612], ["Si", 0.333, 0.4996, 0.5605], ["Si", 0.4999, 0.8332, 0.5609], ["Si", 0.5003, 0.3337, 0.5606], ["Si", 0.6672, 0.6671, 0.5609], ["Si", 0.8334, 0.9998, 0.5607], ["Si", 0.6655, 0.1664, 0.5612], ["Si", 0.8331, 0.4999, 0.5607], ["Si", 0.0003, 0.8337, 0.5613], ["Si", 0.0009, 0.3339, 0.561], ["C", 0.1667, 0.5, 0.5469], ["C", 0.3333, 0.8333, 0.5469], ["C", 0.1667, 1.0, 0.5469], ["C", 0.3333, 0.3333, 0.5469], ["C", 0.5, 0.6667, 0.5469], ["C", 0.5, 0.1667, 0.5469], ["C", 0.6667, 0.5, 0.5469], ["C", 0.8333, 0.8333, 0.5469], ["C", 0.6667, 1.0, 0.5469], ["C", 0.8333, 0.3333, 0.5469], ["C", 0.0, 0.6667, 0.5469], ["C", 0.0, 0.1667, 0.5469], ["Si", 0.1667, 0.5, 0.5042], ["Si", 0.3333, 0.8333, 0.5042], ["Si", 0.1667, 1.0, 0.5042], ["Si", 0.3333, 0.3333, 0.5042], ["Si", 0.5, 0.6667, 0.5042], ["Si", 0.5, 0.1667, 0.5042], ["Si", 0.6667, 0.5, 0.5042], ["Si", 0.8333, 0.8333, 0.5042], ["Si", 0.6667, 1.0, 0.5042], ["Si", 0.8333, 0.3333, 0.5042], ["Si", 0.0, 0.6667, 0.5042], ["Si", 0.0, 0.1667, 0.5042], ["C", 0.1667, 0.6667, 0.49], ["C", 0.3333, 0.0, 0.49], ["C", 0.1667, 0.1667, 0.49], ["C", 0.3333, 0.5, 0.49], ["C", 0.5, 0.8333, 0.49], ["C", 0.5, 0.3333, 0.49], ["C", 0.6667, 0.6667, 0.49], ["C", 0.8333, 0.0, 0.49], ["C", 0.6667, 0.1667, 0.49], ["C", 0.8333, 0.5, 0.49], ["C", 0.0, 0.8333, 0.49], ["C", 0.0, 0.3333, 0.49], ["Si", 0.1667, 0.6667, 0.4474], ["Si", 0.3333, 0.0, 0.4474], ["Si", 0.1667, 0.1667, 0.4474], ["Si", 0.3333, 0.5, 0.4474], ["Si", 0.5, 0.8333, 0.4474], ["Si", 0.5, 0.3333, 0.4474], ["Si", 0.6667, 0.6667, 0.4474], ["Si", 0.8333, 0.0, 0.4474], ["Si", 0.6667, 0.1667, 0.4474], ["Si", 0.8333, 0.5, 0.4474], ["Si", 0.0, 0.8333, 0.4474], ["Si", 0.0, 0.3333, 0.4474], ["C", 1.0, 0.5, 0.4334], ["C", 0.1667, 0.8333, 0.4334], ["C", 0.0, 0.0, 0.4334], ["C", 0.1667, 0.3333, 0.4334], ["C", 0.3333, 0.6667, 0.4334], ["C", 0.3333, 0.1667, 0.4334], ["C", 0.5, 0.5, 0.4334], ["C", 0.6667, 0.8333, 0.4334], ["C", 0.5, 1.0, 0.4334], ["C", 0.6667, 0.3333, 0.4334], ["C", 0.8333, 0.6667, 0.4334], ["C", 0.8333, 0.1667, 0.4334], ["Si", 1.0, 0.5, 0.3907], ["Si", 0.1667, 0.8333, 0.3907], ["Si", 0.0, 0.0, 0.3907], ["Si", 0.1667, 0.3333, 0.3907], ["Si", 0.3333, 0.6667, 0.3907], ["Si", 0.3333, 0.1667, 0.3907], ["Si", 0.5, 0.5, 0.3907], ["Si", 0.6667, 0.8333, 0.3907], ["Si", 0.5, 1.0, 0.3907], ["Si", 0.6667, 0.3333, 0.3907], ["Si", 0.8333, 0.6667, 0.3907], ["Si", 0.8333, 0.1667, 0.3907], ["C", 0.1667, 0.6667, 0.3765], ["C", 0.3333, 0.0, 0.3765], ["C", 0.1667, 0.1667, 0.3765], ["C", 0.3333, 0.5, 0.3765], ["C", 0.5, 0.8333, 0.3765], ["C", 0.5, 0.3333, 0.3765], ["C", 0.6667, 0.6667, 0.3765], ["C", 0.8333, 0.0, 0.3765], ["C", 0.6667, 0.1667, 0.3765], ["C", 0.8333, 0.5, 0.3765], ["C", 0.0, 0.8333, 0.3765], ["C", 0.0, 0.3333, 0.3765], ["H", 0.1667, 0.6667, 0.3523], ["H", 0.3333, 0.0, 0.3523], ["H", 0.1667, 0.1667, 0.3523], ["H", 0.3333, 0.5, 0.3523], ["H", 0.5, 0.8333, 0.3523], ["H", 0.5, 0.3333, 0.3523], ["H", 0.6667, 0.6667, 0.3523], ["H", 0.8333, 0.0, 0.3523], ["H", 0.6667, 0.1667, 0.3523], ["H", 0.8333, 0.5, 0.3523], ["H", 0.0, 0.8333, 0.3523], ["H", 0.0, 0.3333, 0.3523], ["Si", 0.9999, 0.5049, 0.9978], ["Si", 0.1683, 0.8345, 0.9997], ["Si", 0.9977, 0.0039, 0.9989], ["Si", 0.1674, 0.3425, 0.0003], ["Si", 0.3375, 0.6723, 0.0015], ["Si", 0.3322, 0.1681, 0.0025], ["Si", 0.503, 0.51, 0.9991], ["Si", 0.6733, 0.8363, 0.9989], ["Si", 0.4985, 0.006, 0.0001], ["Si", 0.6645, 0.3372, 0.999], ["Si", 0.8333, 0.6679, 0.9987], ["Si", 0.8307, 0.1668, 0.9992], ["C", 0.1675, 0.6679, 0.0142], ["C", 0.3323, 0.0012, 0.0154], ["C", 0.1651, 0.1715, 0.0135], ["C", 0.3354, 0.505, 0.0145], ["C", 0.5051, 0.84, 0.013], ["C", 0.4999, 0.3391, 0.0138], ["C", 0.6694, 0.6706, 0.0145], ["C", 0.8335, 0.0024, 0.0145], ["C", 0.6655, 0.171, 0.0135], ["C", 0.8328, 0.5016, 0.0131], ["C", 0.001, 0.8365, 0.0125], ["C", 0.9981, 0.3368, 0.013], ["Si", 0.1663, 0.6664, 0.0566], ["Si", 0.3331, 0.9997, 0.0573], ["Si", 0.1657, 0.1673, 0.0566], ["Si", 0.3338, 0.5007, 0.057], ["Si", 0.5014, 0.8349, 0.0564], ["Si", 0.5007, 0.335, 0.0566], ["Si", 0.6674, 0.6674, 0.0566], ["Si", 0.8332, 0.0, 0.0566], ["Si", 0.6664, 0.1675, 0.0564], ["Si", 0.8331, 0.5, 0.0561], ["Si", 0.9999, 0.8338, 0.0559], ["Si", 0.9994, 0.3341, 0.0561], ["C", 0.1667, 0.5, 0.0708], ["C", 0.3333, 0.8333, 0.0708], ["C", 0.1667, 1.0, 0.0708], ["C", 0.3333, 0.3333, 0.0708], ["C", 0.5, 0.6667, 0.0708], ["C", 0.5, 0.1667, 0.0708], ["C", 0.6667, 0.5, 0.0708], ["C", 0.8333, 0.8333, 0.0708], ["C", 0.6667, 1.0, 0.0708], ["C", 0.8333, 0.3333, 0.0708], ["C", 0.0, 0.6667, 0.0708], ["C", 0.0, 0.1667, 0.0708], ["Si", 0.1667, 0.5, 0.1135], ["Si", 0.3333, 0.8333, 0.1135], ["Si", 0.1667, 1.0, 0.1135], ["Si", 0.3333, 0.3333, 0.1135], ["Si", 0.5, 0.6667, 0.1135], ["Si", 0.5, 0.1667, 0.1135], ["Si", 0.6667, 0.5, 0.1135], ["Si", 0.8333, 0.8333, 0.1135], ["Si", 0.6667, 1.0, 0.1135], ["Si", 0.8333, 0.3333, 0.1135], ["Si", 0.0, 0.6667, 0.1135], ["Si", 0.0, 0.1667, 0.1135], ["C", 0.1667, 0.6667, 0.1277], ["C", 0.3333, 0.0, 0.1277], ["C", 0.1667, 0.1667, 0.1277], ["C", 0.3333, 0.5, 0.1277], ["C", 0.5, 0.8333, 0.1277], ["C", 0.5, 0.3333, 0.1277], ["C", 0.6667, 0.6667, 0.1277], ["C", 0.8333, 0.0, 0.1277], ["C", 0.6667, 0.1667, 0.1277], ["C", 0.8333, 0.5, 0.1277], ["C", 0.0, 0.8333, 0.1277], ["C", 0.0, 0.3333, 0.1277], ["Si", 0.1667, 0.6667, 0.1703], ["Si", 0.3333, 0.0, 0.1703], ["Si", 0.1667, 0.1667, 0.1703], ["Si", 0.3333, 0.5, 0.1703], ["Si", 0.5, 0.8333, 0.1703], ["Si", 0.5, 0.3333, 0.1703], ["Si", 0.6667, 0.6667, 0.1703], ["Si", 0.8333, 0.0, 0.1703], ["Si", 0.6667, 0.1667, 0.1703], ["Si", 0.8333, 0.5, 0.1703], ["Si", 0.0, 0.8333, 0.1703], ["Si", 0.0, 0.3333, 0.1703], ["C", 1.0, 0.5, 0.1843], ["C", 0.1667, 0.8333, 0.1843], ["C", 0.0, 0.0, 0.1843], ["C", 0.1667, 0.3333, 0.1843], ["C", 0.3333, 0.6667, 0.1843], ["C", 0.3333, 0.1667, 0.1843], ["C", 0.5, 0.5, 0.1843], ["C", 0.6667, 0.8333, 0.1843], ["C", 0.5, 1.0, 0.1843], ["C", 0.6667, 0.3333, 0.1843], ["C", 0.8333, 0.6667, 0.1843], ["C", 0.8333, 0.1667, 0.1843], ["Si", 1.0, 0.5, 0.227], ["Si", 0.1667, 0.8333, 0.227], ["Si", 0.0, 0.0, 0.227], ["Si", 0.1667, 0.3333, 0.227], ["Si", 0.3333, 0.6667, 0.227], ["Si", 0.3333, 0.1667, 0.227], ["Si", 0.5, 0.5, 0.227], ["Si", 0.6667, 0.8333, 0.227], ["Si", 0.5, 1.0, 0.227], ["Si", 0.6667, 0.3333, 0.227], ["Si", 0.8333, 0.6667, 0.227], ["Si", 0.8333, 0.1667, 0.227], ["C", 0.1667, 0.6667, 0.2412], ["C", 0.3333, 0.0, 0.2412], ["C", 0.1667, 0.1667, 0.2412], ["C", 0.3333, 0.5, 0.2412], ["C", 0.5, 0.8333, 0.2412], ["C", 0.5, 0.3333, 0.2412], ["C", 0.6667, 0.6667, 0.2412], ["C", 0.8333, 0.0, 0.2412], ["C", 0.6667, 0.1667, 0.2412], ["C", 0.8333, 0.5, 0.2412], ["C", 0.0, 0.8333, 0.2412], ["C", 0.0, 0.3333, 0.2412], ["H", 0.1667, 0.6667, 0.2653], ["H", 0.3333, 0.0, 0.2653], ["H", 0.1667, 0.1667, 0.2653], ["H", 0.3333, 0.5, 0.2653], ["H", 0.5, 0.8333, 0.2653], ["H", 0.5, 0.3333, 0.2653], ["H", 0.6667, 0.6667, 0.2653], ["H", 0.8333, 0.0, 0.2653], ["H", 0.6667, 0.1667, 0.2653], ["H", 0.8333, 0.5, 0.2653], ["H", 0.0, 0.8333, 0.2653], ["H", 0.0, 0.3333, 0.2653], ["O", 0.0121, 0.2308, 0.8469], ["O", 0.7744, 0.8232, 0.7208], ["O", 0.6591, 0.9504, 0.8043], ["Al", 0.4849, 0.2244, 0.7478], ["Al", 0.4579, 0.3934, 0.8985], ["Al", 0.8257, 0.1066, 0.8248], ["O", 0.8086, 0.9845, 0.8564], ["O", 0.2312, 0.6869, 0.765], ["Al", 0.1553, 0.6652, 0.6803], ["O", 0.9984, 0.5193, 0.6539], ["O", 0.5237, 0.7255, 0.8705], ["O", 0.2081, 0.6241, 0.917], ["Al", 0.3416, 0.6883, 0.7327], ["Al", 0.2874, 0.3639, 0.7664], ["O", 0.1671, 0.8098, 0.8412], ["O", 0.3487, 0.6821, 0.9636], ["O", 0.4965, 0.9733, 0.6564], ["Al", 0.5947, 0.5072, 0.7948], ["Er", 0.9091, 0.5717, 0.8362], ["O", 0.3318, 0.1596, 0.9658], ["O", 0.9216, 0.1561, 0.7904], ["O", 0.0651, 0.998, 0.8776], ["O", 0.1222, 0.0122, 0.8119], ["O", 0.9694, 0.1302, 0.9129], ["Al", 0.5118, 0.3605, 0.6801], ["O", 0.7227, 0.6084, 0.7654], ["O", 0.0511, 0.7563, 0.9081], ["Al", 0.7226, 0.3919, 0.923], ["Al", 0.1284, 0.511, 0.7802], ["Al", 0.0754, 0.9076, 0.8445], ["O", 0.4894, 0.4981, 0.6532], ["O", 0.0008, 0.0124, 0.655], ["O", 0.3314, 0.5195, 0.7468], ["Er", 0.3134, 0.7599, 0.8706], ["O", 0.1817, 0.3655, 0.9631], ["O", 0.8168, 0.1478, 0.9632], ["Al", 0.5146, 0.7695, 0.7966], ["Al", 0.1012, 0.1685, 0.6787], ["Al", 0.6323, 0.2556, 0.8039], ["O", 0.831, 0.1675, 0.6523], ["O", 0.6424, 0.325, 0.9615], ["O", 0.9909, 0.0186, 0.9619], ["Al", 0.4737, 0.1686, 0.942], ["Er", 0.7466, 0.9738, 0.7521], ["Al", 0.9388, 0.8079, 0.8933], ["O", 0.5244, 0.7844, 0.7567], ["O", 0.634, 0.4965, 0.9155], ["O", 0.3661, 0.1893, 0.6553], ["O", 0.821, 0.6565, 0.9621], ["O", 0.3826, 0.2148, 0.9125], ["O", 0.9842, 0.2032, 0.7039], ["O", 0.467, 0.6956, 0.6993], ["O", 0.6646, 0.0155, 0.706], ["Al", 0.975, 0.1016, 0.8752], ["Er", 0.351, 0.0135, 0.6886], ["O", 0.8997, 0.755, 0.8539], ["O", 0.4702, 0.4247, 0.8598], ["Al", 0.5665, 0.0354, 0.9002], ["O", 0.2996, 0.7999, 0.7063], ["O", 0.6825, 0.973, 0.9119], ["O", 0.463, 0.0913, 0.8053], ["O", 0.9829, 0.6327, 0.7016], ["Er", 0.1838, 0.1907, 0.9337], ["Al", 0.0291, 0.5987, 0.9252], ["O", 0.9746, 0.6842, 0.7914], ["Al", 0.5593, 0.8673, 0.6798], ["Er", 0.8335, 0.4821, 0.7421], ["Al", 0.0275, 0.3829, 0.7149], ["Al", 0.8041, 0.1711, 0.6894], ["O", 0.6569, 0.2785, 0.7637], ["O", 0.0376, 0.8583, 0.743], ["O", 0.3921, 0.4066, 0.7013], ["O", 0.1822, 0.8264, 0.9633], ["O", 0.6844, 0.4348, 0.8151], ["O", 0.2685, 0.536, 0.8524], ["Al", 0.4461, 0.5648, 0.8501], ["Al", 0.8343, 0.5021, 0.6757], ["O", 0.8833, 0.4705, 0.9032], ["Er", 0.2401, 0.8683, 0.792], ["O", 0.4751, 0.0057, 0.9626], ["O", 0.1698, 0.8252, 0.6566], ["O", 0.84, 0.6596, 0.6543], ["O", 0.4992, 0.2272, 0.7083], ["Al", 0.3259, 0.8251, 0.9449], ["O", 0.1558, 0.0622, 0.7008], ["O", 0.5236, 0.9799, 0.863], ["O", 0.7776, 0.7905, 0.9084], ["O", 0.4577, 0.3656, 0.7695], ["O", 0.1553, 0.1753, 0.76], ["O", 0.321, 0.4276, 0.9128], ["O", 0.6691, 0.3608, 0.6548], ["O", 0.5114, 0.5407, 0.9628], ["Al", 0.0289, 0.0766, 0.7903], ["O", 0.874, 0.9078, 0.781], ["O", 0.184, 0.5221, 0.6994], ["O", 0.7222, 0.1935, 0.8268], ["O", 0.1834, 0.3317, 0.6558], ["O", 0.6661, 0.8384, 0.6541], ["Al", 0.6792, 0.655, 0.9416], ["O", 1.0, 0.5151, 0.9614], ["Al", 0.1671, 0.0404, 0.7394], ["Al", 0.6874, 0.8585, 0.8839], ["Al", 0.2745, 0.5225, 0.9383], ["Er", 0.5727, 0.6023, 0.7269], ["O", 0.3091, 0.6439, 0.6528], ["Al", 0.128, 0.402, 0.8324], ["Er", 0.9365, 0.8216, 0.6926], ["O", 0.6957, 0.5042, 0.7033], ["O", 0.8488, 0.3483, 0.7016], ["O", 0.3292, 0.05, 0.7497], ["O", 0.2051, 0.4025, 0.7966], ["O", 0.3866, 0.9094, 0.9106], ["O", 0.3948, 0.8105, 0.8158], ["Al", 0.8996, 0.7688, 0.7704], ["Al", 0.8271, 0.0172, 0.9409], ["O", 0.5235, 0.6142, 0.8105], ["Al", 0.54, 0.0013, 0.825], ["Al", 0.3402, 0.5149, 0.6775], ["O", 0.6143, 0.2053, 0.9133], ["O", 0.6966, 0.8349, 0.9616], ["O", 0.001, 0.4181, 0.7518], ["O", 0.0393, 0.488, 0.8158]]}, "structure_after_r2scan": {"lattice_angstrom": [[9.228, 5.328, 0.0], [-9.228, 5.328, 0.0], [0.0, 0.0, 44.367]], "sites_fractional": [["Si", 0.9997, 0.4994, 0.6171], ["Si", 0.1656, 0.8295, 0.6191], ["Si", 0.9984, 0.999, 0.6179], ["Si", 0.169, 0.3304, 0.6179], ["Si", 0.3283, 0.6603, 0.6165], ["Si", 0.3398, 0.1686, 0.6184], ["Si", 0.5006, 0.4997, 0.6167], ["Si", 0.6662, 0.8313, 0.618], ["Si", 0.4996, 0.992, 0.619], ["Si", 0.666, 0.334, 0.6174], ["Si", 0.8331, 0.6634, 0.618], ["Si", 0.8319, 0.1641, 0.6169], ["C", 0.1653, 0.6658, 0.6031], ["C", 0.3338, 0.9974, 0.6054], ["C", 0.1686, 0.1642, 0.6044], ["C", 0.3324, 0.4967, 0.603], ["C", 0.4979, 0.8283, 0.6036], ["C", 0.5011, 0.3335, 0.6029], ["C", 0.6683, 0.666, 0.6038], ["C", 0.8329, 0.9981, 0.6033], ["C", 0.6634, 0.1638, 0.6045], ["C", 0.8332, 0.4977, 0.603], ["C", 0.0002, 0.8323, 0.6048], ["C", 0.0019, 0.3323, 0.6043], ["Si", 0.1663, 0.6669, 0.5608], ["Si", 0.3334, 0.9993, 0.5617], ["Si", 0.1671, 0.1663, 0.5613], ["Si", 0.3329, 0.4992, 0.5607], ["Si", 0.4996, 0.8326, 0.561], ["Si", 0.5002, 0.3333, 0.5607], ["Si", 0.6671, 0.6667, 0.5611], ["Si", 0.8332, 0.9993, 0.561], ["Si", 0.6654, 0.1658, 0.5613], ["Si", 0.8331, 0.4995, 0.5608], ["Si", 0.0001, 0.8331, 0.5615], ["Si", 0.0007, 0.3334, 0.5612], ["C", 0.1667, 0.5, 0.5469], ["C", 0.3333, 0.8333, 0.5469], ["C", 0.1667, 1.0, 0.5469], ["C", 0.3333, 0.3333, 0.5469], ["C", 0.5, 0.6667, 0.5469], ["C", 0.5, 0.1667, 0.5469], ["C", 0.6667, 0.5, 0.5469], ["C", 0.8333, 0.8333, 0.5469], ["C", 0.6667, 1.0, 0.5469], ["C", 0.8333, 0.3333, 0.5469], ["C", 0.0, 0.6667, 0.5469], ["C", 0.0, 0.1667, 0.5469], ["Si", 0.1667, 0.5, 0.5042], ["Si", 0.3333, 0.8333, 0.5042], ["Si", 0.1667, 1.0, 0.5042], ["Si", 0.3333, 0.3333, 0.5042], ["Si", 0.5, 0.6667, 0.5042], ["Si", 0.5, 0.1667, 0.5042], ["Si", 0.6667, 0.5, 0.5042], ["Si", 0.8333, 0.8333, 0.5042], ["Si", 0.6667, 1.0, 0.5042], ["Si", 0.8333, 0.3333, 0.5042], ["Si", 0.0, 0.6667, 0.5042], ["Si", 0.0, 0.1667, 0.5042], ["C", 0.1667, 0.6667, 0.49], ["C", 0.3333, 0.0, 0.49], ["C", 0.1667, 0.1667, 0.49], ["C", 0.3333, 0.5, 0.49], ["C", 0.5, 0.8333, 0.49], ["C", 0.5, 0.3333, 0.49], ["C", 0.6667, 0.6667, 0.49], ["C", 0.8333, 0.0, 0.49], ["C", 0.6667, 0.1667, 0.49], ["C", 0.8333, 0.5, 0.49], ["C", 0.0, 0.8333, 0.49], ["C", 0.0, 0.3333, 0.49], ["Si", 0.1667, 0.6667, 0.4474], ["Si", 0.3333, 0.0, 0.4474], ["Si", 0.1667, 0.1667, 0.4474], ["Si", 0.3333, 0.5, 0.4474], ["Si", 0.5, 0.8333, 0.4474], ["Si", 0.5, 0.3333, 0.4474], ["Si", 0.6667, 0.6667, 0.4474], ["Si", 0.8333, 0.0, 0.4474], ["Si", 0.6667, 0.1667, 0.4474], ["Si", 0.8333, 0.5, 0.4474], ["Si", 0.0, 0.8333, 0.4474], ["Si", 0.0, 0.3333, 0.4474], ["C", 1.0, 0.5, 0.4334], ["C", 0.1667, 0.8333, 0.4334], ["C", 0.0, 0.0, 0.4334], ["C", 0.1667, 0.3333, 0.4334], ["C", 0.3333, 0.6667, 0.4334], ["C", 0.3333, 0.1667, 0.4334], ["C", 0.5, 0.5, 0.4334], ["C", 0.6667, 0.8333, 0.4334], ["C", 0.5, 1.0, 0.4334], ["C", 0.6667, 0.3333, 0.4334], ["C", 0.8333, 0.6667, 0.4334], ["C", 0.8333, 0.1667, 0.4334], ["Si", 1.0, 0.5, 0.3907], ["Si", 0.1667, 0.8333, 0.3907], ["Si", 0.0, 0.0, 0.3907], ["Si", 0.1667, 0.3333, 0.3907], ["Si", 0.3333, 0.6667, 0.3907], ["Si", 0.3333, 0.1667, 0.3907], ["Si", 0.5, 0.5, 0.3907], ["Si", 0.6667, 0.8333, 0.3907], ["Si", 0.5, 1.0, 0.3907], ["Si", 0.6667, 0.3333, 0.3907], ["Si", 0.8333, 0.6667, 0.3907], ["Si", 0.8333, 0.1667, 0.3907], ["C", 0.1667, 0.6667, 0.3765], ["C", 0.3333, 0.0, 0.3765], ["C", 0.1667, 0.1667, 0.3765], ["C", 0.3333, 0.5, 0.3765], ["C", 0.5, 0.8333, 0.3765], ["C", 0.5, 0.3333, 0.3765], ["C", 0.6667, 0.6667, 0.3765], ["C", 0.8333, 0.0, 0.3765], ["C", 0.6667, 0.1667, 0.3765], ["C", 0.8333, 0.5, 0.3765], ["C", 0.0, 0.8333, 0.3765], ["C", 0.0, 0.3333, 0.3765], ["H", 0.1667, 0.6667, 0.3523], ["H", 0.3333, 0.0, 0.3523], ["H", 0.1667, 0.1667, 0.3523], ["H", 0.3333, 0.5, 0.3523], ["H", 0.5, 0.8333, 0.3523], ["H", 0.5, 0.3333, 0.3523], ["H", 0.6667, 0.6667, 0.3523], ["H", 0.8333, 0.0, 0.3523], ["H", 0.6667, 0.1667, 0.3523], ["H", 0.8333, 0.5, 0.3523], ["H", 0.0, 0.8333, 0.3523], ["H", 0.0, 0.3333, 0.3523], ["Si", 0.9995, 0.5024, 0.9979], ["Si", 0.1671, 0.8334, 0.0001], ["Si", 0.9975, 0.0021, 0.9994], ["Si", 0.1665, 0.3388, 0.0004], ["Si", 0.3344, 0.668, 0.0013], ["Si", 0.3316, 0.1667, 0.0029], ["Si", 0.5024, 0.508, 0.9993], ["Si", 0.6731, 0.8341, 0.9988], ["Si", 0.4978, 0.0037, 0.0008], ["Si", 0.6637, 0.3339, 0.9993], ["Si", 0.8324, 0.6653, 0.9989], ["Si", 0.8304, 0.1646, 0.999], ["C", 0.1665, 0.6662, 0.0142], ["C", 0.3319, 0.0001, 0.0157], ["C", 0.1648, 0.1695, 0.014], ["C", 0.3343, 0.5026, 0.0144], ["C", 0.5033, 0.8366, 0.0126], ["C", 0.4998, 0.3377, 0.0138], ["C", 0.6687, 0.6688, 0.0145], ["C", 0.8328, 0.0008, 0.0145], ["C", 0.6655, 0.1686, 0.0136], ["C", 0.8324, 0.4992, 0.013], ["C", 0.9997, 0.8344, 0.0127], ["C", 0.9977, 0.3345, 0.0129], ["Si", 0.1661, 0.666, 0.0566], ["Si", 0.3329, 0.9995, 0.0574], ["Si", 0.1656, 0.167, 0.0567], ["Si", 0.3335, 0.5004, 0.0569], ["Si", 0.5011, 0.8342, 0.0563], ["Si", 0.5007, 0.3349, 0.0566], ["Si", 0.6673, 0.6672, 0.0566], ["Si", 0.833, 0.9997, 0.0566], ["Si", 0.6665, 0.1671, 0.0564], ["Si", 0.833, 0.4995, 0.056], ["Si", 0.9996, 0.8334, 0.056], ["Si", 0.9992, 0.3335, 0.056], ["C", 0.1667, 0.5, 0.0708], ["C", 0.3333, 0.8333, 0.0708], ["C", 0.1667, 1.0, 0.0708], ["C", 0.3333, 0.3333, 0.0708], ["C", 0.5, 0.6667, 0.0708], ["C", 0.5, 0.1667, 0.0708], ["C", 0.6667, 0.5, 0.0708], ["C", 0.8333, 0.8333, 0.0708], ["C", 0.6667, 1.0, 0.0708], ["C", 0.8333, 0.3333, 0.0708], ["C", 0.0, 0.6667, 0.0708], ["C", 0.0, 0.1667, 0.0708], ["Si", 0.1667, 0.5, 0.1135], ["Si", 0.3333, 0.8333, 0.1135], ["Si", 0.1667, 1.0, 0.1135], ["Si", 0.3333, 0.3333, 0.1135], ["Si", 0.5, 0.6667, 0.1135], ["Si", 0.5, 0.1667, 0.1135], ["Si", 0.6667, 0.5, 0.1135], ["Si", 0.8333, 0.8333, 0.1135], ["Si", 0.6667, 1.0, 0.1135], ["Si", 0.8333, 0.3333, 0.1135], ["Si", 0.0, 0.6667, 0.1135], ["Si", 0.0, 0.1667, 0.1135], ["C", 0.1667, 0.6667, 0.1277], ["C", 0.3333, 0.0, 0.1277], ["C", 0.1667, 0.1667, 0.1277], ["C", 0.3333, 0.5, 0.1277], ["C", 0.5, 0.8333, 0.1277], ["C", 0.5, 0.3333, 0.1277], ["C", 0.6667, 0.6667, 0.1277], ["C", 0.8333, 0.0, 0.1277], ["C", 0.6667, 0.1667, 0.1277], ["C", 0.8333, 0.5, 0.1277], ["C", 0.0, 0.8333, 0.1277], ["C", 0.0, 0.3333, 0.1277], ["Si", 0.1667, 0.6667, 0.1703], ["Si", 0.3333, 0.0, 0.1703], ["Si", 0.1667, 0.1667, 0.1703], ["Si", 0.3333, 0.5, 0.1703], ["Si", 0.5, 0.8333, 0.1703], ["Si", 0.5, 0.3333, 0.1703], ["Si", 0.6667, 0.6667, 0.1703], ["Si", 0.8333, 0.0, 0.1703], ["Si", 0.6667, 0.1667, 0.1703], ["Si", 0.8333, 0.5, 0.1703], ["Si", 0.0, 0.8333, 0.1703], ["Si", 0.0, 0.3333, 0.1703], ["C", 1.0, 0.5, 0.1843], ["C", 0.1667, 0.8333, 0.1843], ["C", 0.0, 0.0, 0.1843], ["C", 0.1667, 0.3333, 0.1843], ["C", 0.3333, 0.6667, 0.1843], ["C", 0.3333, 0.1667, 0.1843], ["C", 0.5, 0.5, 0.1843], ["C", 0.6667, 0.8333, 0.1843], ["C", 0.5, 1.0, 0.1843], ["C", 0.6667, 0.3333, 0.1843], ["C", 0.8333, 0.6667, 0.1843], ["C", 0.8333, 0.1667, 0.1843], ["Si", 1.0, 0.5, 0.227], ["Si", 0.1667, 0.8333, 0.227], ["Si", 0.0, 0.0, 0.227], ["Si", 0.1667, 0.3333, 0.227], ["Si", 0.3333, 0.6667, 0.227], ["Si", 0.3333, 0.1667, 0.227], ["Si", 0.5, 0.5, 0.227], ["Si", 0.6667, 0.8333, 0.227], ["Si", 0.5, 1.0, 0.227], ["Si", 0.6667, 0.3333, 0.227], ["Si", 0.8333, 0.6667, 0.227], ["Si", 0.8333, 0.1667, 0.227], ["C", 0.1667, 0.6667, 0.2412], ["C", 0.3333, 0.0, 0.2412], ["C", 0.1667, 0.1667, 0.2412], ["C", 0.3333, 0.5, 0.2412], ["C", 0.5, 0.8333, 0.2412], ["C", 0.5, 0.3333, 0.2412], ["C", 0.6667, 0.6667, 0.2412], ["C", 0.8333, 0.0, 0.2412], ["C", 0.6667, 0.1667, 0.2412], ["C", 0.8333, 0.5, 0.2412], ["C", 0.0, 0.8333, 0.2412], ["C", 0.0, 0.3333, 0.2412], ["H", 0.1667, 0.6667, 0.2653], ["H", 0.3333, 0.0, 0.2653], ["H", 0.1667, 0.1667, 0.2653], ["H", 0.3333, 0.5, 0.2653], ["H", 0.5, 0.8333, 0.2653], ["H", 0.5, 0.3333, 0.2653], ["H", 0.6667, 0.6667, 0.2653], ["H", 0.8333, 0.0, 0.2653], ["H", 0.6667, 0.1667, 0.2653], ["H", 0.8333, 0.5, 0.2653], ["H", 0.0, 0.8333, 0.2653], ["H", 0.0, 0.3333, 0.2653], ["O", 0.013, 0.2088, 0.8457], ["O", 0.7734, 0.8058, 0.7207], ["O", 0.6565, 0.9288, 0.8045], ["Al", 0.4823, 0.207, 0.7472], ["Al", 0.4546, 0.3757, 0.8987], ["Al", 0.823, 0.0855, 0.8242], ["O", 0.8049, 0.9666, 0.8564], ["O", 0.2325, 0.6726, 0.7649], ["Al", 0.1544, 0.6569, 0.68], ["O", 0.9967, 0.5132, 0.6541], ["O", 0.5191, 0.7083, 0.871], ["O", 0.1968, 0.5894, 0.9135], ["Al", 0.3364, 0.67, 0.7318], ["Al", 0.2834, 0.3461, 0.7655], ["O", 0.1653, 0.7871, 0.8398], ["O", 0.3391, 0.6738, 0.9629], ["O", 0.4941, 0.968, 0.6568], ["Al", 0.5898, 0.4865, 0.7938], ["Er", 0.9041, 0.5517, 0.8327], ["O", 0.3302, 0.1582, 0.9663], ["O", 0.9169, 0.1327, 0.7897], ["O", 0.0577, 0.9724, 0.8764], ["O", 0.1175, 0.9846, 0.8104], ["O", 0.9711, 0.1155, 0.9122], ["Al", 0.5102, 0.3486, 0.68], ["O", 0.7154, 0.5886, 0.7643], ["O", 0.0456, 0.7319, 0.9075], ["Al", 0.7179, 0.3736, 0.9234], ["Al", 0.1257, 0.4967, 0.7802], ["Al", 0.0725, 0.8837, 0.8438], ["O", 0.4884, 0.4925, 0.6535], ["O", 0.001, 0.0066, 0.6554], ["O", 0.3324, 0.5042, 0.7463], ["Er", 0.3087, 0.7366, 0.8707], ["O", 0.1807, 0.3573, 0.9631], ["O", 0.8171, 0.1446, 0.963], ["Al", 0.5119, 0.7486, 0.7964], ["Al", 0.106, 0.1612, 0.679], ["Al", 0.6286, 0.2337, 0.8032], ["O", 0.8289, 0.162, 0.6528], ["O", 0.6394, 0.3155, 0.9618], ["O", 0.9924, 0.0177, 0.9625], ["Al", 0.469, 0.161, 0.9427], ["Er", 0.7433, 0.9509, 0.7523], ["Al", 0.9328, 0.7827, 0.8924], ["O", 0.5269, 0.7656, 0.7565], ["O", 0.6297, 0.4788, 0.9162], ["O", 0.3642, 0.1816, 0.6554], ["O", 0.8187, 0.6511, 0.9625], ["O", 0.3731, 0.1963, 0.9126], ["O", 0.9873, 0.1948, 0.7037], ["O", 0.4661, 0.6828, 0.6991], ["O", 0.666, 0.0026, 0.7067], ["Al", 0.9741, 0.0817, 0.8747], ["Er", 0.3477, 0.0028, 0.6879], ["O", 0.8978, 0.7293, 0.853], ["O", 0.4695, 0.4082, 0.8603], ["Al", 0.5599, 0.0175, 0.9004], ["O", 0.3035, 0.7924, 0.7057], ["O", 0.6835, 0.9627, 0.9114], ["O", 0.4604, 0.0676, 0.8045], ["O", 0.9803, 0.6236, 0.7019], ["Er", 0.1823, 0.1848, 0.9345], ["Al", 0.0263, 0.5732, 0.9235], ["O", 0.9641, 0.6534, 0.7884], ["Al", 0.5535, 0.8575, 0.6804], ["Er", 0.8282, 0.4652, 0.742], ["Al", 0.0267, 0.3729, 0.7151], ["Al", 0.8044, 0.1591, 0.69], ["O", 0.6544, 0.2619, 0.763], ["O", 0.0335, 0.8432, 0.742], ["O", 0.3883, 0.393, 0.7009], ["O", 0.1832, 0.8289, 0.9638], ["O", 0.6791, 0.4132, 0.8141], ["O", 0.2678, 0.5173, 0.8517], ["Al", 0.4453, 0.5478, 0.8503], ["Al", 0.8321, 0.495, 0.6759], ["O", 0.8759, 0.443, 0.9036], ["Er", 0.2458, 0.8535, 0.7923], ["O", 0.4733, 0.0024, 0.963], ["O", 0.1678, 0.8191, 0.657], ["O", 0.8388, 0.6546, 0.6549], ["O", 0.4947, 0.2121, 0.7078], ["Al", 0.3281, 0.827, 0.9471], ["O", 0.1553, 0.0486, 0.7007], ["O", 0.5142, 0.9607, 0.8632], ["O", 0.7727, 0.7704, 0.9075], ["O", 0.4522, 0.3447, 0.769], ["O", 0.1533, 0.1559, 0.7599], ["O", 0.3218, 0.4128, 0.9136], ["O", 0.6681, 0.3552, 0.6547], ["O", 0.5103, 0.5384, 0.9628], ["Al", 0.0247, 0.0534, 0.7896], ["O", 0.8686, 0.8849, 0.7806], ["O", 0.184, 0.5159, 0.7005], ["O", 0.7183, 0.1718, 0.8264], ["O", 0.1838, 0.3258, 0.656], ["O", 0.6617, 0.8331, 0.6543], ["Al", 0.6773, 0.6435, 0.9414], ["O", 0.0025, 0.5108, 0.9614], ["Al", 0.167, 0.0227, 0.7392], ["Al", 0.6837, 0.8429, 0.8841], ["Al", 0.2728, 0.5112, 0.9377], ["Er", 0.5706, 0.5895, 0.7263], ["O", 0.3049, 0.636, 0.6532], ["Al", 0.1271, 0.3823, 0.8318], ["Er", 0.9393, 0.8136, 0.6926], ["O", 0.6913, 0.4888, 0.7037], ["O", 0.8476, 0.3366, 0.7021], ["O", 0.3283, 0.031, 0.7493], ["O", 0.2016, 0.3857, 0.7955], ["O", 0.3838, 0.8808, 0.911], ["O", 0.3931, 0.7905, 0.8157], ["Al", 0.8947, 0.7482, 0.7689], ["Al", 0.8287, 0.0133, 0.9412], ["O", 0.5217, 0.5943, 0.8106], ["Al", 0.5381, 0.98, 0.8252], ["Al", 0.3401, 0.5053, 0.6771], ["O", 0.6043, 0.1868, 0.9138], ["O", 0.6991, 0.8329, 0.9615], ["O", 0.9971, 0.4067, 0.7518], ["O", 0.0371, 0.4684, 0.816]]}, "definitions": "The barrier for holes is the channel's valence edge less the insulator's, and that for electrons is the insulator's conduction edge less the channel's. By our own rule, the glass's valence edge passes over one filled level for every 20 anions, which in oxides usually puts it 0.2 to 0.7 eV under the highest, and with nitrogen can put it further. Its conduction edge passes over up to as many empty levels that are spread over fewer than ten atoms.", "run_times": ["r²SCAN and HSE06 on the channel's crystal in our DFT code (8 atoms): 8 s on 16 vCPUs (Intel Xeon).", "melt, quench and vibrations of the glass with PET-MAD, 6 runs (115 atoms): 2,138 to 3,420 s each on 4 vCPUs (AMD EPYC).", "r²SCAN relaxation of the glass in our DFT code, 6 runs (115 atoms): 118 to 234 s each on 16 vCPUs (AMD EPYC, Intel Xeon).", "levels of the glass in our DFT code, once with HSE06 and twice with dielectric-dependent PBE0, 6 runs (115 atoms): 159 to 412 s each on 16 vCPUs (AMD EPYC, Intel Xeon).", "melt and quench of the insulator on the channel with PET-MAD, 10 runs (290 atoms): 1,156 to 3,574 s each on 16 vCPUs (AMD EPYC, Intel Xeon).", "r²SCAN relaxation of the stack in our DFT code, 10 runs (386 atoms): 184 to 381 s each on 16 vCPUs (AMD EPYC, Intel Xeon)."]}